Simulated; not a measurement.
{"formula": "Sr2Ca2Bi2S", "space_group": "I4/mmm", "property": "band gap", "method": {"name": "HSE06, without phonons or spin–orbit coupling, but for the values that name the coupling", "program": "dft", "known_error": "In our tests on 56 compounds of Tl, Pb or Bi, HSE06 without spin–orbit coupling missed the measured gap by 0.5 eV on average, and was usually too wide."}, "notes": ["The change that spin–orbit coupling makes to the gap is from HSE06 made self-consistent with it.", "In our tests on 16 gaps under 4 eV, HSE06 with the coupling was 0.2 eV narrower than measured on average, and it can be 1 eV narrower in an ionic crystal."], "structure": {"cell": {"a": 5.201, "c": 17.346}, "sites": [["Sr", "4e", 0, 0, 0.1738], ["Ca", "4c", 0, 0.5, 0], ["Bi", "4e", 0, 0, 0.3684], ["S", "2a", 0, 0, 0]], "relaxed_in": "r²SCAN+rVV10", "starting_structure": "a calculated one from the Alexandria database"}, "values": {"band_gap_eV": 1.25, "gap_type": "direct", "valence_top_at": "Γ", "conduction_bottom_at": "Γ", "least_direct_gap_eV": 1.25, "band_gap_with_spin_orbit_eV": 0.76, "gap_type_with_spin_orbit": "indirect, but nearly direct", "least_direct_gap_with_spin_orbit_eV": 0.77}, "ground_state": {"method": "r²SCAN+rVV10", "program": "dft", "energy_above_hull_meV_per_atom": 0, "band_gap_eV": 1.07, "band_gap_with_spin_orbit_eV": 0.62, "magnetic_order": "none"}, "run_times": {"this_property": ["HSE06 single point with band energies, 2 runs (7 atoms, bands at 1 k-point): 11 s (25 k-points) and 25 s (75 k-points) on 16 vCPUs (AMD EPYC).", "HSE06+SOC single point with band energies (7 atoms, 25 k-points, bands at 1 k-point): 63 s on 16 vCPUs (AMD EPYC).", "Together these used 26 vCPU-minutes."]}}